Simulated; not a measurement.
{"series": "the reactions of one bond (at Al171–O246, one of the stack's own Al–O bonds) in a stack of Al₂O₃ on As-terminated In₀.₅Ga₀.₅As(001), by the reagent", "what_changes": "the reagent", "about": "These values are gathered from the members' own records, and the series may have further members that aren't given here. A pair of members is compared in the methods that have both. The methods disagree on it if two put it in opposite orders, each by more than any stated margin, and it's otherwise too close to tell if one is within that margin. Signs are counted likewise. A percentage is null where the mean size is within the margin. Agreement between methods doesn't show that they're right.", "quantities": [{"quantity": "the barrier from the start, in eV", "methods_and_checks": ["Plane-wave PAW DFT, with waves that fade out about a cutoff of 510 eV and end at 561, the one k-point (¼, ¼, ¼) and 0.01 eV of Gaussian smearing. A learned potential proposed each route, and r²SCAN and HSE06 each relaxed its ends and its elastic band, unless a member's note says otherwise. The other hybrids are single points on HSE06's path, and the other functionals on r²SCAN's. Each member has its own lowest route, so the partner atoms can differ, as well as what the series changes. A route has a start and an end. Each is this route's own local minimum, with the reactants or the products side by side, and their lowest form can lie well under it. Against 10 measured activation energies of H₂'s reaction with dangling bonds and of the H's loss, with zero-point terms, HSE06 was 0.35 eV off on average (16% of their size). That missed our marks, but beat predicting no change between like cases. The others' mean misses were: HISS 0.36 eV (17%), r²SCAN 0.39 eV (18%). At the Si and Ge of a channel, its barriers counted from H₂ in the gas were on average 0.33 eV too low (21%), and its energies to free an H atom 0.48 eV too high (18%). Some of the measured barriers count from H₂ dissolved in the oxide, which could move that first error by 0.1 eV (6%) either way. Those are all in Si, SiGe, SiC or SiO₂, and no other material's, passivant's or step's energy was checked. On Al₂O₃ on As-terminated In₀.₅Ga₀.₅As(001): Its faces' As was allowed to bond to the film's metal but not to O, which sets a large dipole. Seven As atoms there are threefold. In HSE06 the film's bands, and probably its defects' levels with them, lie 1.7 eV lower against the channel than on a cation-terminated (001) face, and the barrier for electrons is 1.1 eV in place of 2.8. Measured barriers are nearer the latter."], "members": [{"member": "HCl", "note": "The step is Al–O + HCl → Al–Cl + H–O. In HSE06 and r²SCAN no part of the molecule ends on the bond's own Al171. In HSE06 and r²SCAN the program warned that an end may lie above its minimum, which would make the barrier from it too low. In HSE06 the path passes a well of at least 0.85 eV, so it is more than one step, and only one of its tops was climbed. In HSE06 the path dips at least 0.74 eV under its start on that side of the top, so the barrier from that dip is higher. In r²SCAN the path passes a well of at least 0.99 eV, so it is more than one step, and only one of its tops was climbed. In r²SCAN the path dips at least 0.99 eV under its start on that side of the top, so the barrier from that dip is higher.", "HSE06": 1.48, "HISS": 1.63, "r²SCAN": 1.24, "r²SCAN+rVV10": 1.21, "RPBE": 1.11}, {"member": "HF", "note": "The step is Al–O + HF → Al–F + H–O. In HSE06 and r²SCAN no part of the molecule ends on the bond's own Al171.", "HSE06": 1.12, "HISS": 1.16, "r²SCAN": 1.1, "r²SCAN+rVV10": 1.09, "RPBE": 1.19}, {"member": "H₂", "note": "The step is Al–O + H₂ → Al–H + H–O. In HSE06 and r²SCAN no part of the molecule ends on the bond's own Al171.", "HSE06": 2.08, "HISS": 2.14, "r²SCAN": 2.21, "r²SCAN+rVV10": 2.21, "RPBE": 2.21}, {"member": "H₂O", "note": "The step is Al–O + H₂O → Al–OH + H–O. In HSE06 and r²SCAN no part of the molecule ends on the bond's own Al171. In r²SCAN another route's start, with the reactants placed otherwise, lies 0.72 eV under this one's, so the barrier from there is that much higher.", "HSE06": 1.0, "HISS": 1.09, "r²SCAN": 1.0, "r²SCAN+rVV10": 0.99, "RPBE": 0.89}, {"member": "NH₃", "note": "The step is Al–O + NH₃ → Al–NH₂ + H–O. In HSE06 and r²SCAN no part of the molecule ends on the bond's own Al171. In HSE06 and r²SCAN the program warned that an end may lie above its minimum, which would make the barrier from it too low. In r²SCAN another route's end, with the products placed otherwise, lies 2.68 eV under this one's, so the barrier from there is that much higher.", "HSE06": 2.85, "HISS": 3.0, "r²SCAN": 2.84, "r²SCAN+rVV10": 2.82, "RPBE": 2.79}], "agreement": {"margin": 0.05, "all methods": {"on_each_member's_sign": {"agree": 5, "disagree": 0}, "on_each_pair's_order": {"agree": 9, "disagree": 1}}, "HISS against HSE06": {"on_each_member's_sign": {"agree": 5, "disagree": 0}, "on_each_pair's_order": {"agree": 10, "disagree": 0}, "mean_difference": 0.098, "mean_absolute_difference_as_percent_of_the_mean_size": 5.7, "mean_absolute_difference_in_changes_between_members_as_percent_of_their_mean_size": 6.7}, "r²SCAN against HSE06": {"on_each_member's_sign": {"agree": 5, "disagree": 0}, "on_each_pair's_order": {"agree": 10, "disagree": 0}, "mean_difference": -0.028, "mean_absolute_difference_as_percent_of_the_mean_size": 4.7, "mean_absolute_difference_in_changes_between_members_as_percent_of_their_mean_size": 16.3}, "r²SCAN+rVV10 against HSE06": {"on_each_member's_sign": {"agree": 5, "disagree": 0}, "on_each_pair's_order": {"agree": 10, "disagree": 0}, "mean_difference": -0.042, "mean_absolute_difference_as_percent_of_the_mean_size": 5.5, "mean_absolute_difference_in_changes_between_members_as_percent_of_their_mean_size": 17.6}, "RPBE against HSE06": {"on_each_member's_sign": {"agree": 5, "disagree": 0}, "on_each_pair's_order": {"agree": 9, "disagree": 1}, "mean_difference": -0.068, "mean_absolute_difference_as_percent_of_the_mean_size": 8.7, "mean_absolute_difference_in_changes_between_members_as_percent_of_their_mean_size": 25.3}}}, {"quantity": "the reverse barrier, in eV", "methods_and_checks": ["Plane-wave PAW DFT, with waves that fade out about a cutoff of 510 eV and end at 561, the one k-point (¼, ¼, ¼) and 0.01 eV of Gaussian smearing. A learned potential proposed each route, and r²SCAN and HSE06 each relaxed its ends and its elastic band, unless a member's note says otherwise. The other hybrids are single points on HSE06's path, and the other functionals on r²SCAN's. Each member has its own lowest route, so the partner atoms can differ, as well as what the series changes. A route has a start and an end. Each is this route's own local minimum, with the reactants or the products side by side, and their lowest form can lie well under it. Against 10 measured activation energies of H₂'s reaction with dangling bonds and of the H's loss, with zero-point terms, HSE06 was 0.35 eV off on average (16% of their size). That missed our marks, but beat predicting no change between like cases. The others' mean misses were: HISS 0.36 eV (17%), r²SCAN 0.39 eV (18%). At the Si and Ge of a channel, its barriers counted from H₂ in the gas were on average 0.33 eV too low (21%), and its energies to free an H atom 0.48 eV too high (18%). Some of the measured barriers count from H₂ dissolved in the oxide, which could move that first error by 0.1 eV (6%) either way. Those are all in Si, SiGe, SiC or SiO₂, and no other material's, passivant's or step's energy was checked. On Al₂O₃ on As-terminated In₀.₅Ga₀.₅As(001): Its faces' As was allowed to bond to the film's metal but not to O, which sets a large dipole. Seven As atoms there are threefold. In HSE06 the film's bands, and probably its defects' levels with them, lie 1.7 eV lower against the channel than on a cation-terminated (001) face, and the barrier for electrons is 1.1 eV in place of 2.8. Measured barriers are nearer the latter."], "members": [{"member": "HCl", "note": "The step is Al–O + HCl → Al–Cl + H–O. In HSE06 and r²SCAN no part of the molecule ends on the bond's own Al171. In HSE06 and r²SCAN the program warned that an end may lie above its minimum, which would make the barrier from it too low. In HSE06 the path passes a well of at least 0.85 eV, so it is more than one step, and only one of its tops was climbed. In HSE06 the path dips at least 0.74 eV under its start on that side of the top, so the barrier from that dip is higher. In r²SCAN the path passes a well of at least 0.99 eV, so it is more than one step, and only one of its tops was climbed. In r²SCAN the path dips at least 0.99 eV under its start on that side of the top, so the barrier from that dip is higher.", "HSE06": 2.0, "HISS": 2.17, "r²SCAN": 1.93, "r²SCAN+rVV10": 1.92, "RPBE": 1.8}, {"member": "HF", "note": "The step is Al–O + HF → Al–F + H–O. In HSE06 and r²SCAN no part of the molecule ends on the bond's own Al171.", "HSE06": 0.8, "HISS": 0.85, "r²SCAN": 0.83, "r²SCAN+rVV10": 0.83, "RPBE": 0.83}, {"member": "H₂", "note": "The step is Al–O + H₂ → Al–H + H–O. In HSE06 and r²SCAN no part of the molecule ends on the bond's own Al171.", "HSE06": 0.23, "HISS": 0.21, "r²SCAN": 0.28, "r²SCAN+rVV10": 0.29, "RPBE": 0.33}, {"member": "H₂O", "note": "The step is Al–O + H₂O → Al–OH + H–O. In HSE06 and r²SCAN no part of the molecule ends on the bond's own Al171. In r²SCAN another route's start, with the reactants placed otherwise, lies 0.72 eV under this one's, so the barrier from there is that much higher.", "HSE06": 2.69, "HISS": 2.9, "r²SCAN": 2.72, "r²SCAN+rVV10": 2.72, "RPBE": 2.46}, {"member": "NH₃", "note": "The step is Al–O + NH₃ → Al–NH₂ + H–O. In HSE06 and r²SCAN no part of the molecule ends on the bond's own Al171. In HSE06 and r²SCAN the program warned that an end may lie above its minimum, which would make the barrier from it too low. In r²SCAN another route's end, with the products placed otherwise, lies 2.68 eV under this one's, so the barrier from there is that much higher.", "HSE06": 0.38, "HISS": 0.36, "r²SCAN": 0.42, "r²SCAN+rVV10": 0.43, "RPBE": 0.48}], "agreement": {"margin": 0.05, "all methods": {"on_each_member's_sign": {"agree": 5, "disagree": 0}, "on_each_pair's_order": {"agree": 10, "disagree": 0}}, "HISS against HSE06": {"on_each_member's_sign": {"agree": 5, "disagree": 0}, "on_each_pair's_order": {"agree": 10, "disagree": 0}, "mean_difference": 0.078, "mean_absolute_difference_as_percent_of_the_mean_size": 7.7, "mean_absolute_difference_in_changes_between_members_as_percent_of_their_mean_size": 9.9}, "r²SCAN against HSE06": {"on_each_member's_sign": {"agree": 5, "disagree": 0}, "on_each_pair's_order": {"agree": 10, "disagree": 0}, "mean_difference": 0.016, "mean_absolute_difference_as_percent_of_the_mean_size": 3.6, "mean_absolute_difference_in_changes_between_members_as_percent_of_their_mean_size": 3.8}, "r²SCAN+rVV10 against HSE06": {"on_each_member's_sign": {"agree": 5, "disagree": 0}, "on_each_pair's_order": {"agree": 10, "disagree": 0}, "mean_difference": 0.018, "mean_absolute_difference_as_percent_of_the_mean_size": 4.1, "mean_absolute_difference_in_changes_between_members_as_percent_of_their_mean_size": 4.6}, "RPBE against HSE06": {"on_each_member's_sign": {"agree": 5, "disagree": 0}, "on_each_pair's_order": {"agree": 10, "disagree": 0}, "mean_difference": -0.04, "mean_absolute_difference_as_percent_of_the_mean_size": 10.8, "mean_absolute_difference_in_changes_between_members_as_percent_of_their_mean_size": 14.7}}}, {"quantity": "the reaction energy, in eV", "methods_and_checks": ["Plane-wave PAW DFT, with waves that fade out about a cutoff of 510 eV and end at 561, the one k-point (¼, ¼, ¼) and 0.01 eV of Gaussian smearing. A learned potential proposed each route, and r²SCAN and HSE06 each relaxed its ends and its elastic band, unless a member's note says otherwise. The other hybrids are single points on HSE06's path, and the other functionals on r²SCAN's. Each member has its own lowest route, so the partner atoms can differ, as well as what the series changes. A route has a start and an end. Each is this route's own local minimum, with the reactants or the products side by side, and their lowest form can lie well under it. Against 10 measured activation energies of H₂'s reaction with dangling bonds and of the H's loss, with zero-point terms, HSE06 was 0.35 eV off on average (16% of their size). That missed our marks, but beat predicting no change between like cases. The others' mean misses were: HISS 0.36 eV (17%), r²SCAN 0.39 eV (18%). At the Si and Ge of a channel, its barriers counted from H₂ in the gas were on average 0.33 eV too low (21%), and its energies to free an H atom 0.48 eV too high (18%). Some of the measured barriers count from H₂ dissolved in the oxide, which could move that first error by 0.1 eV (6%) either way. Those are all in Si, SiGe, SiC or SiO₂, and no other material's, passivant's or step's energy was checked. On Al₂O₃ on As-terminated In₀.₅Ga₀.₅As(001): Its faces' As was allowed to bond to the film's metal but not to O, which sets a large dipole. Seven As atoms there are threefold. In HSE06 the film's bands, and probably its defects' levels with them, lie 1.7 eV lower against the channel than on a cation-terminated (001) face, and the barrier for electrons is 1.1 eV in place of 2.8. Measured barriers are nearer the latter."], "members": [{"member": "HCl", "note": "The step is Al–O + HCl → Al–Cl + H–O. In HSE06 and r²SCAN no part of the molecule ends on the bond's own Al171. In HSE06 and r²SCAN the program warned that an end may lie above its minimum, which would make the barrier from it too low. In HSE06 the path passes a well of at least 0.85 eV, so it is more than one step, and only one of its tops was climbed. In HSE06 the path dips at least 0.74 eV under its start on that side of the top, so the barrier from that dip is higher. In r²SCAN the path passes a well of at least 0.99 eV, so it is more than one step, and only one of its tops was climbed. In r²SCAN the path dips at least 0.99 eV under its start on that side of the top, so the barrier from that dip is higher.", "HSE06": -0.52, "HISS": -0.54, "r²SCAN": -0.7, "r²SCAN+rVV10": -0.71, "RPBE": -0.69}, {"member": "HF", "note": "The step is Al–O + HF → Al–F + H–O. In HSE06 and r²SCAN no part of the molecule ends on the bond's own Al171.", "HSE06": 0.32, "HISS": 0.31, "r²SCAN": 0.27, "r²SCAN+rVV10": 0.26, "RPBE": 0.36}, {"member": "H₂", "note": "The step is Al–O + H₂ → Al–H + H–O. In HSE06 and r²SCAN no part of the molecule ends on the bond's own Al171.", "HSE06": 1.85, "HISS": 1.93, "r²SCAN": 1.94, "r²SCAN+rVV10": 1.92, "RPBE": 1.88}, {"member": "H₂O", "note": "The step is Al–O + H₂O → Al–OH + H–O. In HSE06 and r²SCAN no part of the molecule ends on the bond's own Al171. In r²SCAN another route's start, with the reactants placed otherwise, lies 0.72 eV under this one's, so the barrier from there is that much higher.", "HSE06": -1.69, "HISS": -1.81, "r²SCAN": -1.72, "r²SCAN+rVV10": -1.73, "RPBE": -1.58}, {"member": "NH₃", "note": "The step is Al–O + NH₃ → Al–NH₂ + H–O. In HSE06 and r²SCAN no part of the molecule ends on the bond's own Al171. In HSE06 and r²SCAN the program warned that an end may lie above its minimum, which would make the barrier from it too low. In r²SCAN another route's end, with the products placed otherwise, lies 2.68 eV under this one's, so the barrier from there is that much higher.", "HSE06": 2.48, "HISS": 2.64, "r²SCAN": 2.43, "r²SCAN+rVV10": 2.39, "RPBE": 2.32}], "agreement": {"margin": 0.05, "all methods": {"on_each_member's_sign": {"agree": 5, "disagree": 0}, "on_each_pair's_order": {"agree": 10, "disagree": 0}}, "HISS against HSE06": {"on_each_member's_sign": {"agree": 5, "disagree": 0}, "on_each_pair's_order": {"agree": 10, "disagree": 0}, "mean_difference": 0.018, "mean_absolute_difference_as_percent_of_the_mean_size": 5.7, "mean_absolute_difference_in_changes_between_members_as_percent_of_their_mean_size": 6.2}, "r²SCAN against HSE06": {"on_each_member's_sign": {"agree": 5, "disagree": 0}, "on_each_pair's_order": {"agree": 10, "disagree": 0}, "mean_difference": -0.044, "mean_absolute_difference_as_percent_of_the_mean_size": 5.8, "mean_absolute_difference_in_changes_between_members_as_percent_of_their_mean_size": 5.2}, "r²SCAN+rVV10 against HSE06": {"on_each_member's_sign": {"agree": 5, "disagree": 0}, "on_each_pair's_order": {"agree": 10, "disagree": 0}, "mean_difference": -0.062, "mean_absolute_difference_as_percent_of_the_mean_size": 6.6, "mean_absolute_difference_in_changes_between_members_as_percent_of_their_mean_size": 5.3}, "RPBE against HSE06": {"on_each_member's_sign": {"agree": 5, "disagree": 0}, "on_each_pair's_order": {"agree": 10, "disagree": 0}, "mean_difference": -0.03, "mean_absolute_difference_as_percent_of_the_mean_size": 7.4, "mean_absolute_difference_in_changes_between_members_as_percent_of_their_mean_size": 7.1}}}, {"quantity": "the top's height over the separated reactants, with the site neutral, any molecule in the gas and any carrier at the band edge of In₀.₅Ga₀.₅As, in eV", "methods_and_checks": ["Plane-wave PAW DFT, with waves that fade out about a cutoff of 510 eV and end at 561, the one k-point (¼, ¼, ¼) and 0.01 eV of Gaussian smearing. A learned potential proposed each route, and r²SCAN and HSE06 each relaxed its ends and its elastic band, unless a member's note says otherwise. The other hybrids are single points on HSE06's path, and the other functionals on r²SCAN's. Each member has its own lowest route, so the partner atoms can differ, as well as what the series changes. A route has a start and an end. Each is this route's own local minimum, with the reactants or the products side by side, and their lowest form can lie well under it. Against 10 measured activation energies of H₂'s reaction with dangling bonds and of the H's loss, with zero-point terms, HSE06 was 0.35 eV off on average (16% of their size). That missed our marks, but beat predicting no change between like cases. The others' mean misses were: HISS 0.36 eV (17%), r²SCAN 0.39 eV (18%). At the Si and Ge of a channel, its barriers counted from H₂ in the gas were on average 0.33 eV too low (21%), and its energies to free an H atom 0.48 eV too high (18%). Some of the measured barriers count from H₂ dissolved in the oxide, which could move that first error by 0.1 eV (6%) either way. Those are all in Si, SiGe, SiC or SiO₂, and no other material's, passivant's or step's energy was checked. On Al₂O₃ on As-terminated In₀.₅Ga₀.₅As(001): Its faces' As was allowed to bond to the film's metal but not to O, which sets a large dipole. Seven As atoms there are threefold. In HSE06 the film's bands, and probably its defects' levels with them, lie 1.7 eV lower against the channel than on a cation-terminated (001) face, and the barrier for electrons is 1.1 eV in place of 2.8. Measured barriers are nearer the latter."], "members": [{"member": "HCl", "note": "The step is Al–O + HCl → Al–Cl + H–O. In HSE06 and r²SCAN no part of the molecule ends on the bond's own Al171. In HSE06 and r²SCAN the program warned that an end may lie above its minimum, which would make the barrier from it too low. In HSE06 the path passes a well of at least 0.85 eV, so it is more than one step, and only one of its tops was climbed. In HSE06 the path dips at least 0.74 eV under its start on that side of the top, so the barrier from that dip is higher. In r²SCAN the path passes a well of at least 0.99 eV, so it is more than one step, and only one of its tops was climbed. In r²SCAN the path dips at least 0.99 eV under its start on that side of the top, so the barrier from that dip is higher.", "HSE06": 2.25, "HISS": 2.32, "r²SCAN": 1.99, "r²SCAN+rVV10": 1.65, "RPBE": 2.69}, {"member": "HF", "note": "The step is Al–O + HF → Al–F + H–O. In HSE06 and r²SCAN no part of the molecule ends on the bond's own Al171.", "HSE06": 1.05, "HISS": 1.05, "r²SCAN": 0.82, "r²SCAN+rVV10": 0.65, "RPBE": 1.46}, {"member": "H₂", "note": "The step is Al–O + H₂ → Al–H + H–O. In HSE06 and r²SCAN no part of the molecule ends on the bond's own Al171.", "HSE06": 2.25, "HISS": 2.26, "r²SCAN": 2.33, "r²SCAN+rVV10": 2.22, "RPBE": 2.64}, {"member": "H₂O", "note": "The step is Al–O + H₂O → Al–OH + H–O. In HSE06 and r²SCAN no part of the molecule ends on the bond's own Al171. In r²SCAN another route's start, with the reactants placed otherwise, lies 0.72 eV under this one's, so the barrier from there is that much higher.", "HSE06": 1.53, "HISS": 1.56, "r²SCAN": 1.32, "r²SCAN+rVV10": 1.09, "RPBE": 2.03}, {"member": "NH₃", "note": "The step is Al–O + NH₃ → Al–NH₂ + H–O. In HSE06 and r²SCAN no part of the molecule ends on the bond's own Al171. In HSE06 and r²SCAN the program warned that an end may lie above its minimum, which would make the barrier from it too low. In r²SCAN another route's end, with the products placed otherwise, lies 2.68 eV under this one's, so the barrier from there is that much higher.", "HSE06": 2.5, "HISS": 2.54, "r²SCAN": 2.29, "r²SCAN+rVV10": 2.01, "RPBE": 3.07}], "agreement": {"margin": 0.05, "all methods": {"on_each_member's_sign": {"agree": 5, "disagree": 0}, "on_each_pair's_order": {"agree": 8, "disagree": 2}}, "HISS against HSE06": {"on_each_member's_sign": {"agree": 5, "disagree": 0}, "on_each_pair's_order": {"agree": 9, "disagree": 0, "too_close_to_tell": 1}, "mean_difference": 0.03, "mean_absolute_difference_as_percent_of_the_mean_size": 1.6, "mean_absolute_difference_in_changes_between_members_as_percent_of_their_mean_size": 4.7}, "r²SCAN against HSE06": {"on_each_member's_sign": {"agree": 5, "disagree": 0}, "on_each_pair's_order": {"agree": 8, "disagree": 0, "too_close_to_tell": 2}, "mean_difference": -0.166, "mean_absolute_difference_as_percent_of_the_mean_size": 10.3, "mean_absolute_difference_in_changes_between_members_as_percent_of_their_mean_size": 19.3}, "r²SCAN+rVV10 against HSE06": {"on_each_member's_sign": {"agree": 5, "disagree": 0}, "on_each_pair's_order": {"agree": 8, "disagree": 1, "too_close_to_tell": 1}, "mean_difference": -0.392, "mean_absolute_difference_as_percent_of_the_mean_size": 20.5, "mean_absolute_difference_in_changes_between_members_as_percent_of_their_mean_size": 34.0}, "RPBE against HSE06": {"on_each_member's_sign": {"agree": 5, "disagree": 0}, "on_each_pair's_order": {"agree": 9, "disagree": 0, "too_close_to_tell": 1}, "mean_difference": 0.462, "mean_absolute_difference_as_percent_of_the_mean_size": 24.1, "mean_absolute_difference_in_changes_between_members_as_percent_of_their_mean_size": 12.4}}}]}